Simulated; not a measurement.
{"material": "amorphous SiO₂/largely crystalline HfO₂ with an oxide layer of 75% Sn and 25% Lu", "family": "dipole layers between amorphous silica and largely crystalline hafnia", "design": {"dopant": "Lu", "codopant": "Sn", "share": 75}, "added_cations_1e14_per_cm2": {"Lu": 1.81, "Sn": 5.44}, "method": "Learned potentials made this structure. NEP89 quenched the two films, and PET-MAD relaxed them, and then, with every mass set to 25 u, melted the middle of the stack at 5000 K, held it at 3200 K for 4.5 ps, cooled it to 1400 K in 9 ps and then to 100 K, and relaxed it. r²SCAN at 500 eV (PAW, Γ point, dipole correction) then relaxed it for up to 12 steps, towards 0.12 eV/Å. Atoms tagged 0 stayed where the potentials put them, and those tagged 2 moved as one body. The undoped stacks' and crystalline oxides' values were calculated beforehand in the DFT code, with the same PAW files. A threshold shift is the vacuum step of a blank, which is the same stack with a layer of HfO₂, less this stack's.", "check_against_measurements": "This method missed its check: for six elements, differences between mean shifts were 0.32 V off, where 0.25 was allowed and predicting no change gives 0.44. That supports a large change's direction, and not its size. The other quantities are unchecked. No measured shift was compared for Lu. No measured shift was compared for Sn.", "limits": "There is no silicon channel, gate metal or fixed charge, and the layer was put at the interface by hand. The potentials have no explicit long-range electrostatics. PET-MAD's energies favour large dipoles more than r²SCAN's do, so it probably exaggerates differences between layers. The slab's free faces can set its gap. The melt's height is fixed by an assumed volume for each oxide, which the added thickness mostly repeats.", "note": "This is one small glass. Its step scatters from glass to glass by 0.6 to 1.2 V, depending on the layer, so only the mean of many is a prediction. A state's shares are as the DFT code divides it among the atoms, and another division would give other shares.", "zero_of_the_shifts": "The blank only adds HfO₂ to HfO₂, which should shift nothing, yet its vacuum step lies 0.26 ± 0.05 V from that of the stack with no layer, for an unknown cause. So the zero of these shifts is unsure by about that much, and those from the blank were mostly more negative than the measured ones. This layer's mean shift is negative from the blank and positive from the stack with no layer, so the calculation doesn't show which way it moves a threshold.", "threshold_shift_of_all_cells_V": {"mean": -0.09, "standard_error": 0.071, "cells": 122, "mean_from_the_stack_with_no_layer": 0.162}, "r2SCAN": {"vacuum_step_hafnia_less_silica_eV": -0.506, "slab_gap_eV": 2.052, "highest_filled_state_shares": {"O": 0.94, "Si": 0.0, "Hf": 0.06, "Sn": 0.0, "Lu": 0.0}, "lowest_empty_state_shares": {"O": 0.59, "Si": 0.02, "Hf": 0.01, "Sn": 0.35, "Lu": 0.03}, "threshold_shift_V": -0.783, "largest_force_left_eV_per_angstrom": 0.078, "dopants": {"Lu": {"effective_coordination_number": 5.09, "oxygen_bond_angstrom": 2.204, "share_of_its_oxygens_on_Si": 0.3, "share_of_its_oxygens_on_Hf": 0.6}, "Sn": {"effective_coordination_number": 4.66, "oxygen_bond_angstrom": 2.015, "share_of_its_oxygens_on_Si": 0.3, "share_of_its_oxygens_on_Hf": 0.52}}, "Si_O_Si_bridges": 44, "oxygens_on_one_Si": 8, "O_O_bonds": 0}, "structure_from_the_learned_potentials": {"cell_angstrom": [10.5, 10.5, 29.0], "elements": "O O O Si O Si Si Si Si O O O Si O O Si O O Si O Si O O Si O Si O Si O Si O O O O O Si O O Si O Si O O O O O O Si O O O O O O O Si O Si Si Si Si O Si O O O O O Si O O O O Hf O Hf Hf O O O O O O O O O Hf Hf O O O Hf O Hf O O O O Hf O Hf O O O Hf O Hf Hf O O O O Hf Hf Hf O Hf Hf O Hf O O O Hf Hf Hf O O O Hf O Hf O O O O O O O O Hf O O O O Sn O O O O O Lu O O Sn O Sn Lu O O Sn O O Sn Sn O O", "tags": "10100111100101111100001100001000111111010101001000010001111010110101010022122122122221112121112222212211211121221221111211112212122111212111122211111111111111111111111", "positions_angstrom": [[2.924, 5.416, 10.137], [8.64, 5.703, 7.508], [1.988, 9.759, 9.172], [5.654, 4.928, 6.698], [6.681, 10.021, 8.808], [5.36, 0.383, 8.627], [7.217, 4.43, 14.328], [3.065, 6.698, 11.151], [1.663, 4.851, 9.242], [6.353, 4.644, 8.145], [8.553, 8.902, 7.39], [9.136, 0.235, 12.874], [1.719, 0.686, 8.489], [4.471, 1.98, 12.352], [8.781, 5.961, 11.515], [8.653, 0.74, 11.333], [6.269, 5.85, 13.996], [9.73, 1.984, 11.155], [2.967, 1.622, 5.92], [2.766, 3.223, 5.609], [8.082, 9.222, 8.887], [2.188, 3.916, 7.978], [8.018, 7.835, 9.746], [0.726, 2.554, 10.831], [8.873, 7.211, 5.361], [7.969, 4.474, 8.355], [9.904, 9.843, 5.349], [2.728, 4.519, 6.563], [7.907, 3.97, 12.889], [0.227, 0.651, 5.89], [0.451, 7.987, 6.731], [4.494, 1.259, 5.427], [7.054, 1.112, 11.528], [8.863, 10.245, 10.02], [8.146, 4.117, 9.936], [3.209, 8.742, 8.906], [1.43, 1.649, 9.718], [6.862, 7.636, 12.15], [8.563, 2.838, 5.967], [1.728, 2.617, 12.113], [8.208, 5.837, 5.937], [4.914, 1.136, 9.969], [2.876, 1.287, 7.514], [4.89, 9.932, 11.931], [8.455, 3.114, 7.581], [5.592, 3.574, 5.833], [9.313, 9.972, 17.89], [9.53, 8.482, 6.177], [0.432, 0.506, 7.506], [6.58, 5.996, 5.89], [1.726, 0.815, 5.228], [3.562, 7.984, 10.287], [4.114, 5.325, 6.824], [0.811, 6.047, 8.517], [7.326, 1.817, 5.552], [8.289, 7.489, 11.31], [2.512, 0.766, 13.668], [3.013, 2.234, 13.074], [5.855, 6.373, 12.459], [1.43, 6.865, 7.265], [5.38, 0.883, 11.502], [1.761, 5.754, 6.114], [7.793, 4.684, 11.411], [0.636, 4.041, 10.192], [8.563, 4.352, 5.282], [4.265, 6.682, 12.342], [5.712, 1.647, 7.666], [4.352, 9.66, 8.228], [5.797, 2.002, 6.095], [9.495, 8.293, 11.988], [2.737, 7.598, 7.895], [9.898, 2.016, 5.586], [8.148, 3.038, 21.959], [9.622, 10.037, 23.343], [6.252, 3.458, 17.926], [9.624, 3.037, 23.343], [1.785, 8.287, 22.24], [6.757, 4.808, 20.106], [0.418, 4.785, 23.711], [2.898, 6.537, 21.956], [1.515, 9.914, 18.175], [5.619, 6.539, 21.762], [8.477, 1.288, 23.772], [3.226, 4.787, 23.77], [8.146, 6.54, 21.96], [0.042, 1.349, 15.319], [5.327, 3.061, 19.632], [2.794, 8.385, 18.632], [0.417, 8.288, 23.714], [7.268, 8.387, 16.124], [5.618, 10.037, 21.762], [5.408, 10.205, 19.714], [4.091, 6.895, 17.979], [0.159, 6.415, 19.587], [0.371, 3.036, 21.755], [5.666, 1.287, 23.719], [2.9, 3.037, 21.955], [8.477, 8.289, 23.772], [4.372, 3.036, 23.346], [4.154, 1.387, 19.694], [7.035, 1.288, 22.247], [3.224, 1.288, 23.769], [0.718, 1.909, 17.895], [4.479, 1.207, 16.016], [7.036, 4.788, 22.246], [6.599, 9.884, 18.121], [5.367, 6.612, 19.671], [0.043, 10.028, 19.629], [0.369, 10.036, 21.756], [8.998, 3.058, 17.855], [0.369, 6.538, 21.757], [8.478, 4.79, 23.771], [7.978, 8.354, 18.221], [7.033, 8.288, 22.249], [1.787, 4.785, 22.24], [1.593, 1.301, 20.115], [2.793, 5.072, 17.995], [2.622, 1.185, 18.341], [9.41, 4.735, 19.73], [4.369, 10.037, 23.346], [1.491, 8.276, 20.184], [6.595, 1.353, 20.156], [1.498, 4.737, 19.868], [7.829, 4.668, 18.367], [1.786, 1.288, 22.24], [9.622, 6.538, 23.343], [9.502, 8.172, 19.612], [5.666, 4.786, 23.716], [6.096, 10.031, 14.287], [4.369, 6.536, 23.346], [5.621, 3.036, 21.761], [5.623, 10.148, 16.353], [3.373, 3.025, 17.722], [4.253, 8.356, 20.043], [3.224, 8.287, 23.768], [4.224, 4.864, 19.582], [0.417, 1.288, 23.711], [6.833, 8.238, 20.024], [0.245, 6.026, 14.357], [9.272, 6.335, 17.695], [10.479, 2.878, 19.584], [2.897, 10.037, 21.956], [8.146, 10.038, 21.959], [5.665, 8.287, 23.721], [7.751, 0.689, 15.936], [4.446, 3.177, 15.843], [1.128, 4.519, 16.885], [3.206, 3.279, 14.26], [9.507, 1.225, 19.951], [1.648, 6.815, 11.859], [6.24, 5.212, 11.394], [3.943, 9.546, 13.689], [1.547, 6.792, 18.119], [1.714, 8.964, 13.565], [9.416, 1.285, 16.975], [4.136, 5.082, 16.3], [0.378, 7.536, 13.18], [5.439, 6.795, 16.186], [4.04, 10.017, 18.02], [6.194, 3.361, 14.884], [10.15, 5.462, 16.101], [6.694, 6.506, 18.023], [8.271, 4.852, 15.517], [0.548, 0.067, 13.988], [8.01, 9.706, 14.594], [4.446, 8.591, 15.632], [9.858, 8.936, 14.64]]}, "structure_after_r2SCAN": {"cell_angstrom": [10.5, 10.5, 29.0], "elements": "O O O Si O Si Si Si Si O O O Si O O Si O O Si O Si O O Si O Si O Si O Si O O O O O Si O O Si O Si O O O O O O Si O O O O O O O Si O Si Si Si Si O Si O O O O O Si O O O O Hf O Hf Hf O O O O O O O O O Hf Hf O O O Hf O Hf O O O O Hf O Hf O O O Hf O Hf Hf O O O O Hf Hf Hf O Hf Hf O Hf O O O Hf Hf Hf O O O Hf O Hf O O O O O O O O Hf O O O O Sn O O O O O Lu O O Sn O Sn Lu O O Sn O O Sn Sn O O", "tags": "10100111100101111100001100001000111111010101001000010001111010110101010022122122122221112121112222212211211121221221111211112212122111212111122211111111111111111111111", "positions_angstrom": [[3.014, 5.397, 10.043], [8.64, 5.703, 7.508], [1.967, 9.76, 9.178], [5.654, 4.928, 6.698], [6.681, 10.021, 8.808], [5.36, 0.389, 8.628], [7.237, 4.302, 14.172], [3.11, 6.625, 11.114], [1.685, 4.851, 9.234], [6.353, 4.644, 8.145], [8.553, 8.902, 7.39], [9.122, 0.135, 12.721], [1.719, 0.686, 8.489], [4.511, 1.852, 12.339], [8.865, 5.93, 11.389], [8.675, 0.751, 11.24], [6.315, 5.742, 13.87], [9.771, 1.976, 11.115], [2.967, 1.622, 5.92], [2.766, 3.223, 5.609], [8.082, 9.222, 8.887], [2.188, 3.916, 7.978], [7.985, 7.819, 9.697], [0.772, 2.55, 10.836], [8.873, 7.211, 5.361], [7.969, 4.474, 8.355], [9.904, 9.843, 5.349], [2.728, 4.519, 6.563], [8.016, 3.921, 12.774], [0.227, 0.651, 5.89], [0.451, 7.987, 6.731], [4.494, 1.259, 5.427], [7.098, 1.172, 11.408], [8.896, 10.248, 9.942], [8.206, 4.044, 9.891], [3.186, 8.743, 8.917], [1.458, 1.667, 9.699], [7.003, 7.597, 12.152], [8.563, 2.838, 5.967], [1.767, 2.529, 12.112], [8.208, 5.837, 5.937], [4.914, 1.234, 9.913], [2.876, 1.287, 7.514], [5.042, 9.857, 11.627], [8.455, 3.114, 7.581], [5.592, 3.574, 5.833], [9.34, 9.846, 17.48], [9.53, 8.482, 6.177], [0.432, 0.506, 7.506], [6.58, 5.996, 5.89], [1.726, 0.815, 5.228], [3.46, 7.993, 10.32], [4.114, 5.325, 6.824], [0.811, 6.047, 8.517], [7.326, 1.817, 5.552], [8.379, 7.459, 11.222], [2.578, 0.609, 13.564], [3.058, 2.118, 13.061], [5.956, 6.346, 12.367], [1.43, 6.865, 7.265], [5.447, 0.879, 11.404], [1.761, 5.754, 6.114], [7.88, 4.656, 11.334], [0.699, 4.053, 10.232], [8.563, 4.352, 5.282], [4.376, 6.703, 12.249], [5.712, 1.647, 7.666], [4.344, 9.658, 8.267], [5.797, 2.002, 6.095], [9.649, 8.253, 11.762], [2.737, 7.598, 7.895], [9.898, 2.016, 5.586], [8.115, 2.96, 21.557], [9.589, 9.96, 22.941], [6.154, 3.377, 17.474], [9.59, 2.96, 22.941], [1.751, 8.209, 21.838], [6.724, 4.686, 19.69], [0.385, 4.708, 23.309], [2.864, 6.459, 21.554], [1.513, 9.839, 17.758], [5.586, 6.461, 21.36], [8.444, 1.211, 23.37], [3.192, 4.71, 23.368], [8.113, 6.463, 21.558], [-0.013, 1.307, 14.988], [5.223, 2.976, 19.246], [2.781, 8.315, 18.275], [0.384, 8.21, 23.312], [7.29, 8.279, 15.742], [5.584, 9.96, 21.36], [5.402, 10.12, 19.335], [4.079, 6.852, 17.623], [0.121, 6.352, 19.219], [0.338, 2.959, 21.353], [5.633, 1.209, 23.317], [2.867, 2.96, 21.553], [8.444, 8.212, 23.37], [4.338, 2.958, 22.944], [4.112, 1.26, 19.353], [7.002, 1.211, 21.845], [3.191, 1.21, 23.367], [0.761, 1.854, 17.486], [4.447, 1.179, 15.966], [7.003, 4.711, 21.844], [6.603, 9.766, 17.746], [5.354, 6.562, 19.304], [0.054, 9.963, 19.231], [0.335, 9.958, 21.354], [9.031, 3.037, 17.441], [0.336, 6.46, 21.355], [8.445, 4.712, 23.369], [7.999, 8.256, 17.857], [7.0, 8.211, 21.847], [1.754, 4.708, 21.838], [1.564, 1.206, 19.709], [2.8, 5.038, 17.686], [2.655, 1.097, 17.931], [9.387, 4.662, 19.336], [4.335, 9.959, 22.944], [1.459, 8.222, 19.788], [6.554, 1.295, 19.724], [1.472, 4.662, 19.491], [7.794, 4.589, 17.975], [1.752, 1.21, 21.837], [9.589, 6.46, 22.941], [9.486, 8.105, 19.259], [5.633, 4.709, 23.314], [6.093, 10.033, 14.001], [4.336, 6.458, 22.944], [5.588, 2.959, 21.359], [5.609, 10.103, 16.03], [3.426, 3.011, 17.572], [4.225, 8.276, 19.698], [3.191, 8.21, 23.366], [4.202, 4.842, 19.264], [0.384, 1.211, 23.309], [6.821, 8.154, 19.644], [-0.117, 5.884, 14.065], [9.269, 6.285, 17.372], [10.501, 2.834, 19.187], [2.863, 9.96, 21.554], [8.113, 9.961, 21.557], [5.632, 8.21, 23.319], [7.746, 0.632, 15.652], [4.614, 3.13, 15.747], [1.176, 4.398, 16.549], [3.251, 3.148, 14.241], [9.486, 1.166, 19.431], [1.738, 6.558, 11.905], [6.335, 5.21, 11.286], [3.989, 9.354, 13.313], [1.523, 6.72, 17.752], [1.732, 8.859, 13.307], [9.416, 1.21, 16.687], [4.173, 5.034, 16.016], [0.39, 7.426, 13.055], [5.442, 6.75, 15.874], [4.043, 9.89, 17.67], [6.205, 3.183, 14.552], [10.126, 5.265, 15.868], [6.692, 6.427, 17.653], [8.194, 4.698, 15.432], [0.592, -0.055, 13.812], [8.02, 9.638, 14.335], [4.448, 8.528, 15.271], [9.893, 8.85, 14.45]]}, "run_times": ["melt and quench of 2 cells with the learned potential PET-MAD, 64 runs (167 atoms): 2,305 to 6,877 s each on 4 vCPUs (AMD EPYC, Intel Xeon).", "r²SCAN relaxation, 128 runs (167 atoms): 154 to 1,148 s each on 16 vCPUs (AMD EPYC, Intel Xeon).", "HSE06 single point, 4 runs (167 atoms): 559 to 958 s each on 16 vCPUs (AMD EPYC, Intel Xeon)."]}